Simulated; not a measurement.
{"property": "how strain changes a point defect's energies", "host": "hcp Ti", "formula": "Ti", "defect": "Cu on a site of Ti", "symbol": "Cu_Ti", "method": "Plane-wave PAW DFT, in a supercell of 96 sites with 6×6×4 k-points, Methfessel–Paxton smearing of 0.2 eV and the defect's own symmetry, at 0 K and without vibrations, dispersion or spin–orbit coupling. It started on that site and was rattled and relaxed, and no other site was searched. PBEsol relaxed the atoms to 0.005 eV/Å without strain, and to 0.01 at each strain of the series. r²SCAN and RPBE each moved the atoms again, without strain. Each method has its own lattice and elastic constants, and its cutoff's middle is 390 eV in PBEsol, 450 eV in r²SCAN and 390 eV in RPBE. Each relaxed cell was searched for lower electronic states of that symmetry. A strained one starts from the unstrained structure and magnetic order, so another form may come lower under strain. Dipoles come from the stress less the perfect supercell's, averaged over the defect's own symmetry.", "known_error": "On about 4×4×4 k-points the main method (PBEsol, or RPBE in Fe, Co and Ni) missed 63 measured volumes of solutes and vacancies in elemental metals by just over 25% of their mean size on average, with every clear sign right, which narrowly fails a mark that was set beforehand. It was worst in iron and for both vacancies that were checked, whose contractions came out about twice the measured ones. No compound was checked. The series' departures from straight lines depend on the k-mesh, and are unsure.", "definitions": "Strain and stress are positive in tension. The conventional cell's a lies along x and its b in the plane of x and y, and tensors are listed as xx, yy, zz, yz, xz and xy. The elastic dipole is minus the formation energy's slope in the strain, with the atoms' chemical potentials fixed. The relaxation volume is that energy's slope in the pressure, where 1 Å³ is 6.24 meV/GPa. It's the crystal's change of volume at a fixed number of sites. An atom's listed neighbours are only its nearest, and may leave out bonds that are over about a tenth longer. Under biaxial strain the crystal is a film on the named plane with a free face, and under uniaxial stress a bar along the named direction with free sides, both by linear elasticity.", "notes": ["In this host the slopes under biaxial strain or uniaxial stress may depend on the k-mesh. In three of eight repeats on a finer k-mesh in non-cubic metals, a single defect's slope under biaxial strain or uniaxial stress moved by 12 to 17%, while its volume held."], "host_crystal": {"space_group": "P6_3/mmc", "a_b_c_Å": {"PBEsol": [2.901, 2.901, 4.589], "r²SCAN": [2.935, 2.935, 4.637], "RPBE": [2.967, 2.967, 4.695]}, "volume_per_atom_Å3": {"PBEsol": 16.72, "r²SCAN": 17.3, "RPBE": 17.89}, "bulk_modulus_GPa": {"PBEsol": 120, "r²SCAN": 118, "RPBE": 106}, "elastic_constants_in_PBEsol_GPa": {"C11": 178, "C12": 95, "C13": 82, "C33": 201, "C44": 41, "C66": 41}}, "structure_in_PBEsol": {"point_group_within_0.04_Å": "-6m2", "in_words": "One Cu has 12 Ti at 2.79 to 2.87 Å, and lies on a site of Ti, which in the perfect crystal has 12 neighbours at a mean 2.87 Å.", "nearest_atoms_Å": ["Cu 0.00 0.00 0.00", "Ti 1.42 -0.82 2.26", "Ti 1.42 -0.82 -2.26", "Ti 0.00 1.64 2.26", "Ti -1.42 -0.82 2.26", "Ti 0.00 1.64 -2.26", "Ti -1.42 -0.82 -2.26", "Ti -1.47 2.46 0.00", "Ti -2.87 0.05 0.00", "Ti 1.39 -2.51 0.00", "Ti 2.87 0.05 0.00", "Ti -1.39 -2.51 0.00", "Ti 1.47 2.46 0.00"]}, "elastic_dipole_eV": {"PBEsol": [-4.6, -4.6, -4.4, 0.0, 0.0, 0.0], "r²SCAN": [-4.9, -4.9, -4.4, 0.0, 0.0, 0.0], "RPBE": [-4.0, -4.0, -3.5, 0.0, 0.0, 0.0]}, "relaxation_volume_Å3": {"PBEsol": -6.1, "r²SCAN": -6.5, "RPBE": -5.9}, "slopes_of_the_formation_energy": {"meV_per_%_of_biaxial_strain": {"(0 0 1)": {"PBEsol": 56, "r²SCAN": 64, "RPBE": 54}}, "meV_per_%_of_strain_under_uniaxial_stress": {"[1 0 0]": {"PBEsol": 16, "r²SCAN": 20, "RPBE": 16}}}, "agreement_of_the_methods": "Each of the defect's volumes and slopes has 3 methods. Of the 3 that aren't close to zero, they agree on every sign, and their range is a median 17% of the largest size.", "series_in_PBEsol": {"hydrostatic_pressure": {"volume_change_%": [-1.5, 0.0, 1.5], "pressure_GPa": [1.85, 0.0, -1.74], "defect": {"change_in_formation_energy_meV": [-70, 0, 67], "mean_distance_from_Cu_to_its_12_nearest_Ti_Å": [2.816, 2.831, 2.847]}}, "biaxial_strain_on_(0 0 1)": {"strain_%": [-2.0, -1.0, 0.0, 1.0, 2.0], "stress_GPa": [-4.26, -2.1, 0.0, 2.02, 3.93], "volume_change_per_unit_strain": 1.18, "defect": {"change_in_formation_energy_meV": [-124, -60, 0, 52, 92], "mean_distance_from_Cu_to_its_12_nearest_Ti_Å": [2.81, 2.821, 2.831, 2.84, 2.848]}}, "uniaxial_stress_along_[1 0 0]": {"strain_%": [-1.0, 0.0, 1.0], "stress_GPa": [-1.24, 0.0, 1.11], "volume_change_per_unit_strain": 0.34, "defect": {"change_in_formation_energy_meV": [-15, 0, 18], "mean_distance_from_Cu_to_its_12_nearest_Ti_Å": [2.829, 2.831, 2.834]}}}, "run_times": ["PBEsol relaxation, in the DFT code (96 atoms): 34 s on 32 vCPUs (AMD EPYC).", "PBEsol relaxation and search for lower states of the perfect supercell, in the DFT code (96 atoms): 93 s on 32 vCPUs (AMD EPYC).", "PBEsol relaxation and search for lower states, in the DFT code (96 atoms): 261 s on 32 vCPUs (Intel Xeon).", "PBEsol relaxations and searches for lower states under strain of the perfect supercell, in the DFT code, 3 runs (96 atoms): 123 to 207 s each on 32 vCPUs (AMD EPYC).", "PBEsol relaxations and searches for lower states under strain, in the DFT code, 3 runs (96 atoms): 489 to 1,013 s each on 32 vCPUs (AMD EPYC, Intel Xeon).", "r²SCAN relaxation and search for lower states of the perfect supercell, in the DFT code (96 atoms): 90 s on 32 vCPUs (AMD EPYC).", "r²SCAN relaxation and search for lower states, in the DFT code (96 atoms): 814 s on 32 vCPUs (Intel Xeon).", "RPBE relaxation and search for lower states of the perfect supercell, in the DFT code (96 atoms): 54 s on 32 vCPUs (AMD EPYC).", "RPBE relaxation and search for lower states, in the DFT code (96 atoms): 305 s on 32 vCPUs (Intel Xeon)."]}